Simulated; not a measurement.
{"formula": "Zr6ZnIn5", "space_group": "Cmmm", "property": "Bader charges", "method": {"name": "r²SCAN, with Bader's analysis of the density", "program": "our DFT code", "known_error": "In our tests on over 100 crystals, our DFT code's and VASP's mean charges of an element differed by 0.01 e in the median, and by about 0.3 e at most, in perchlorates, where our DFT code's match a calculation with all the electrons."}, "notes": ["Sites are numbered by element in the order of the structure's list, and are given only where an element's atoms differ by 0.05 e or more.", "A Bader charge is not an oxidation state: in a salt it's usually smaller, and in an alloy it also counts how the atoms share the space.", "Our own script averages the atoms' charges, and gives any maximum of the density on a bond between two like atoms of a non-metal or metalloid to those atoms.", "Electrons between the atoms, as in an electride, count as an atom's unless the density has a maximum there."], "values": {"mean_charges_e": {"Zr": 0.89, "Zn": -0.8, "In": -0.91}, "charges_of_unlike_sites_e": {"In1": -0.87, "In2": -0.97, "In3": -0.86}, "mean_basin_volumes_Å3": {"Zr": 18.2, "Zn": 20.3, "In": 25.4}}, "structure": {"cell": {"a": 4.41, "b": 13.254, "c": 8.771}, "sites": [["Zr", "4k", 0, 0, 0.242], ["Zr", "8n", 0, 0.3347, 0.2441], ["Zn", "2b", 0.5, 0, 0], ["In", "2c", 0.5, 0, 0.5], ["In", "4i", 0, 0.163, 0], ["In", "4j", 0, 0.1666, 0.5]], "relaxed_in": "r²SCAN", "starting_structure": "a calculated one from the Alexandria database"}, "ground_state": {"method": "r²SCAN", "program": "our DFT code", "energy_above_hull_meV_per_atom": 18, "magnetic_order": "none"}, "run_times": {"this_property": ["Our DFT code, r²SCAN single point with Bader charges (12 atoms, 400 k-points): 14 s on 16 vCPUs (AMD EPYC)."]}}